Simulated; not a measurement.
{"formula": "Ba3Rh2WO9", "space_group": "P6_3/mmc", "property": "dielectric response", "method": {"name": "r²SCAN perturbation theory, at 0 K", "program": "dft", "known_error": "In our tests against measurements, in r²SCAN, electronic permittivities over 5, in transition metals' compounds, were typically 16% too high (12 crystals), and static ones under 20 in those compounds were 13% off (10, mostly measured at room temperature)."}, "notes": ["The indices and the reflectance, at normal incidence, hold well below the gap and above the vibrations, and the polarisability is by Clausius and Mossotti's relation. A single permittivity is a mean over directions, and the single index and the reflectance follow from the mean electronic permittivity. The principal indices are listed lowest first, and the birefringence is their spread.", "Tensors have x along a and y in the plane of a and b, and a Born tensor is that of the atom at its site's listed position, with a row for each direction of the field. An element's sites are numbered in the structure's order.", "The listed frequencies are harmonic, at Γ and transverse, with each degenerate set given once. Stability away from Γ wasn't calculated.", "The values leave out spin–orbit coupling.", "The remaining notes are on the crystal's structure and ground state.", "In our tests on compounds of Rh, Ir, Pd, Pt or Au with oxygen or a halogen, the gap in r²SCAN was typically 30 to 50% narrower than HSE06's, which may itself be too wide."], "caution": "Some of these results are doubtful; see the notes after them.", "values": {"static_permittivity": 19.8, "electronic_permittivity": 6.24, "ionic_permittivity": 13.6, "refractive_index": 2.5, "principal_refractive_indices": [2.438, 2.438, 2.615], "birefringence": 0.177, "reflectance_below_the_gap": 0.183, "electronic_polarisability_Å3_per_formula_unit": 30.9, "static_permittivity_tensor": [[18.0, 0, 0], [0, 18.0, 0], [0, 0, 23.4]], "electronic_permittivity_tensor": [[5.94, 0, 0], [0, 5.94, 0], [0, 0, 6.84]], "born_charges_e": [{"site": "Ba1", "mean": 2.81, "tensor": [[2.75, 0, 0], [0, 2.75, 0], [0, 0, 2.93]]}, {"site": "Ba2", "mean": 3.12, "tensor": [[3.3, 0, 0], [0, 3.3, 0], [0, 0, 2.74]]}, {"site": "Rh", "mean": 1.92, "tensor": [[1.57, 0, 0], [0, 1.57, 0], [0, 0, 2.61]]}, {"site": "W", "mean": 9.27, "tensor": [[9.05, 0, 0], [0, 9.05, 0], [0, 0, 9.7]]}, {"site": "O1", "mean": -2.04, "tensor": [[-1.21, 0, 0], [0, -2.8, 0], [0, 0, -2.12]]}, {"site": "O2", "mean": -2.67, "tensor": [[-1.52, 0, 0], [0, -3.66, -1.61], [0, -1.88, -2.83]]}], "infrared_active_frequencies_cm-1": [78, 102, 107, 123, 193, 208, 278, 334, 353, 385, 488, 501, 650, 664], "permittivity_that_each_adds": [1.38, 0.09, 2.15, 4.16, 0.71, 0.08, 0.01, 0.74, 0.87, 0.66, 0.59, 1.04, 0.65, 0.45], "other_optical_frequencies_cm-1": [56, 67, 74, 87, 87, 98, 110, 116, 120, 121, 124, 131, 139, 163, 167, 169, 219, 237, 246, 283, 286, 289, 321, 332, 338, 349, 371, 401, 403, 412, 414, 421, 454, 459, 516, 539, 596, 599, 633, 692, 700, 758, 830, 832], "highest_polar_longitudinal_frequency_cm-1": 754}, "structure": {"cell": {"a": 5.728, "c": 14.348}, "sites": [["Ba", "2b", 0, 0, 0.25], ["Ba", "4f", "1/3", "2/3", 0.0986], ["Rh", "4f", "1/3", "2/3", 0.6563], ["W", "2a", 0, 0, 0], ["O", "6h", 0.5152, 0.0304, 0.25], ["O", "12k", 0.1586, 0.3172, 0.5766]], "relaxed_in": "r²SCAN", "starting_structure": "a guess, made by putting other elements into another crystal's structure, and relaxing or resizing it with learned potentials"}, "ground_state": {"method": "r²SCAN", "program": "dft", "energy_above_hull_meV_per_atom": 0, "magnetic_order": "none"}, "notes_on_the_results": {"notes": ["The k-mesh may be coarse for the vibrations. It wasn't refined further, since a small error in their forces would change the static permittivity by under 4%.", "Of the 13.6 that the ions add to the mean permittivity, 4.16 comes from the vibration at 123 cm⁻¹ (kinetic energy 64% Ba, 13% Rh, 11% O and 11% W), 2.15 from that at 107 cm⁻¹ (75% Ba and 16% Rh) and 1.38 from that at 78 cm⁻¹ (75% Ba and 13% W). The polar vibrations' mean frequency, weighted by what each adds and taken over inverse squares, is 135 cm⁻¹.", "The lowest optical vibration's kinetic energy is 40% Ba, 32% W, 16% O and 12% Rh, and the highest one's 99% O.", "The structure's symmetry forbids piezoelectricity."]}, "run_times": {"this_property": ["r²SCAN DFPT Γ-point phonons, permittivity and Born charges with their ground state (30 atoms, 50 k-points, further k-points of its own for the field's response): 2.6 min on 16 vCPUs (Intel Xeon)."]}}